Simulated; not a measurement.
{"formula": "Co2AuS4", "space_group": "Fd-3m", "property": "band gap", "method": {"name": "HSE06, without phonons or spin–orbit coupling, but for the values that name the coupling", "program": "dft", "known_error": "In our tests HSE06 closed several narrow gaps, of up to 0.3 eV, and an optical one of 0.75 eV. A zero can also be false where the real crystal has a lower symmetry."}, "notes": ["The calculation keeps the crystal's symmetry, so it could miss a gap that needs orbitals or charges to order, or atoms to pair."], "structure": {"origin_choice": 2, "cell": {"a": 9.663}, "sites": [["Co", "16c", 0, 0, 0], ["Au", "8b", 0.375, 0.375, 0.375], ["S", "32e", 0.2323, 0.2323, 0.2323]], "relaxed_in": "r²SCAN", "starting_structure": "a guess, made by putting other elements into another crystal's structure, and relaxing or resizing it with learned potentials"}, "values": {"band_gap_eV": 0.0, "band_gap_with_spin_orbit_eV": 0.0}, "ground_state": {"method": "r²SCAN", "program": "dft", "energy_above_hull_meV_per_atom": 66, "band_gap_eV": 0.0, "band_gap_with_spin_orbit_eV": 0.0, "magnetic_order": "none"}, "notes_on_the_results": {"notes": ["When HSE06 is made self-consistent with spin–orbit coupling, there is still no gap."]}, "run_times": {"this_property": ["HSE06 single point with band energies (14 atoms, 4×4×4 k-mesh, bands at 1 k-point): 16 s on 16 vCPUs (AMD EPYC).", "HSE06 single point (14 atoms, 4×4×4 k-mesh): 19 s on 16 vCPUs (AMD EPYC).", "r²SCAN+SOC single point with band energies (14 atoms, 5×5×5 k-mesh, with a search for the band edges over many further k-points): 12 s on 16 vCPUs (AMD EPYC).", "HSE06+SOC single point (14 atoms, 4×4×4 k-mesh): 1.9 min on 16 vCPUs (AMD EPYC).", "Together these used 43 vCPU-minutes."]}}